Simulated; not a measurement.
{"material": "amorphous ZrO₂ on InGaAs₂", "family": "amorphous insulators on silicon, germanium and other cubic channels", "design": {"channel": "InGaAs2", "host": "Zr", "guest": null, "share": 0.4, "nitrogen": 0}, "what": "band alignment of amorphous ZrO₂ and InGaAs₂(001), as the mean of 10 stacks", "method": "A stack is periodic, with two abrupt interfaces on InGaAs₂(001), and has no native oxide, interlayer, hydrogen or fixed charge. Both of the channel's faces end in Ga and In. The insulator has just enough extra anions to take the electrons of the faces' cut bonds. The channel is an unstrained, ordered cell of eight atoms, and not a random alloy. The insulator was melted and quenched between the faces by the learned potential PET-MAD, with every mass set to 25 u, under restraints that keep the channel whole, its back bonds free of anions, the anions apart and the film unpolarised. Then r²SCAN relaxed it for up to about eight steps at one k-point, with the channel's inner planes held, and lined up the two sides by the potentials at their atoms. The insulator's edges are medians over 6 cells of the glass alone, which PET-MAD quenched and r²SCAN relaxed. They are from PBE0 with 1/ε∞ of exact exchange, in one snapshot of PET-MAD's zero-point and 300 K vibrations. The channel's edges are HSE06's at r²SCAN's lattice, with the valence edge raised as spin–orbit coupling raises r²SCAN's. The code is our DFT code, but for the channel's lattice and spin–orbit shift and the glass's ε∞, which are VASP's. The optical permittivity is from r²SCAN in VASP.", "check_against_measurements": {"summary": "This method failed its check, against internal photoemission from one group on 12 channels and photoemission from seven groups on silicon. Between channels, a change in the insulator's conduction edge over the channel's valence edge was 0.68 eV off (root mean square), where 0.5 was allowed and predicting no change gives 0.70. A change of insulator was 0.69 eV off for electrons, against 0.64, and 0.87 for holes, against 0.92. Without silica, both were about twice as far off as predicting no change. Against internal photoemission, the conduction edges of insulators other than silica lay 0.5 eV too low on silicon, on average, and 0.5 eV too high on germanium. Barriers for holes were 0.7 eV too high on average, and Al₂O₃'s and HfO₂'s on silicon 0.9 to 2.3 eV too high. Nine of the alloy channels weren't compared, SiGe among them. The channel's gap, which the barrier for electrons subtracts, is unchecked, as are the density, the permittivity and the bonds.", "properties": {}}, "caveats": ["The potential feels no long-range field, and it sets where the ions near the interface end up, and so the interface's dipole. Melting eight pairs again in r²SCAN moved their mean barriers by up to 0.7 eV, and the standard errors leave that out.", "A stack has a gap if r²SCAN gives it over 0.3 eV at its one k-point. The others are averaged in, and the mean is unsound if they are the majority.", "By our own rule, a cell is partly crystallised if its cations' strongest Bragg peak is over half a perfect crystal's. Glassy ones have 0.15 to 0.4 of it, and some lie between.", "The hybrid's gaps of these glasses can miss those of real films by about 2 eV either way. Silica's is 9.9 eV against a measured 8.9 (Afanas'ev and Stesmans, 2000)."], "percent_of_stacks_with_a_gap": 100.0, "channel_gap_ev": 0.52, "values": {"electron_barrier_ev": 2.335, "hole_barrier_ev": 2.592, "insulator_gap_ev": 5.448, "density_g_cm3": 5.262, "optical_permittivity": 4.525}, "standard_errors_of_sampling": {"electron_barrier_ev": 0.075, "hole_barrier_ev": 0.072, "insulator_gap_ev": 0.046, "density_g_cm3": 0.034, "optical_permittivity": 0.04}, "standard_deviation_between_stacks_ev": 0.212, "with_the_glass_edges_from": {"r2scan": {"electron_barrier_ev": 1.909, "hole_barrier_ev": 1.831}, "hse06": {"electron_barrier_ev": 2.27, "hole_barrier_ev": 2.543}, "dielectric_dependent_pbe0_at_rest": {"electron_barrier_ev": 2.547, "hole_barrier_ev": 2.772}}, "partly_crystallised_but_counted_with_the_rest": {"stacks": "0 of 10", "cells_of_the_glass": "0 of 6"}, "definitions": "The barrier for holes is the channel's valence edge less the insulator's, and that for electrons is the insulator's conduction edge less the channel's. By our own rule, the glass's valence edge passes over one filled level for every 20 anions, which in oxides usually puts it 0.2 to 0.7 eV under the highest, and with nitrogen can put it further. Its conduction edge passes over up to as many empty levels that are spread over fewer than ten atoms.", "run_times": ["r²SCAN and HSE06 on the channel's crystal in our DFT code (8 atoms): 279 s on 16 vCPUs (AMD EPYC).", "melt, quench and vibrations of the glass with PET-MAD, 6 runs (99 atoms): 888 to 1,535 s each on 4 vCPUs (AMD EPYC, Intel Xeon).", "r²SCAN relaxation of the glass in our DFT code, 6 runs (99 atoms): 70 to 394 s each on 16 vCPUs (AMD EPYC, Intel Xeon).", "levels of the glass in our DFT code, once with HSE06 and twice with dielectric-dependent PBE0, 6 runs (99 atoms): 195 to 486 s each on 16 vCPUs (AMD EPYC, Intel Xeon).", "melt and quench of the insulator on the channel with PET-MAD, 10 runs (238 atoms): 619 to 1,355 s each on 16 vCPUs (AMD EPYC, Intel Xeon).", "r²SCAN relaxation of the stack in our DFT code, 10 runs (238 atoms): 275 to 543 s each on 16 vCPUs (AMD EPYC, Intel Xeon)."]}